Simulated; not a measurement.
{"formula": "ZnAlON", "space_group": "Pmc2_1", "property": "elastic stiffness", "method": {"name": "r²SCAN, from the stresses under strains of about 1% with the atoms relaxed, at 0 K", "program": "dft", "known_error": "In our tests of r²SCAN on semiconductors and insulators without moments, the bulk modulus was typically 6% from the measured one (167 crystals), and the shear modulus 4%, mostly too high (57)."}, "notes": ["The constants are the independent ones, in Voigt's notation, with x along a and y in the plane of a and b.", "The first three moduli are a polycrystal's, as Hill's means of Reuss's and Voigt's bounds, and they give the sound speeds and the Debye temperature. The hydrostatic bulk modulus is a single crystal's, in the limit of zero pressure. The minimum conductivity is Cahill's estimate of what vibrations alone would carry in the same solid fully disordered, at high temperature, and isn't the crystal's.", "An elastically stable crystal can still have unstable vibrations.", "The remaining notes are on the crystal's structure and ground state.", "The gap of an oxide of Zn, Cd, In or tetravalent Sn in r²SCAN is often half the real one."], "structure": {"cell": {"a": 3.146, "b": 5.514, "c": 5.084}, "sites": [["Zn", "2a", 0, 0.1504, 0], ["Al", "2b", 0.5, 0.3352, 0.4872], ["O", "2b", 0.5, 0.3609, 0.8456], ["N", "2a", 0, 0.1899, 0.3849]], "relaxed_in": "r²SCAN", "starting_structure": "a calculated one from the Open Quantum Materials Database"}, "values": {"bulk_modulus_GPa": 172, "shear_modulus_GPa": 79.4, "young_modulus_GPa": 206, "poisson_ratio": 0.3, "elastically_stable": true, "elastic_constants_GPa": {"C11": 309, "C12": 117, "C13": 95.7, "C22": 274, "C23": 117, "C33": 307, "C44": 77.2, "C55": 70.0, "C66": 67.7}, "density_g_per_cm3": 4.61, "hydrostatic_bulk_modulus_GPa": 172, "bulk_modulus_bounds_GPa": [172, 172], "shear_modulus_bounds_GPa": [78.4, 80.4], "universal_anisotropy_index": 0.13, "bulk_over_shear_modulus": 2.17, "young_moduli_along_x_y_z_GPa": [251, 207, 249], "linear_compressibilities_along_x_y_z_per_TPa": [1.88, 2.04, 1.9], "longitudinal_sound_speed_km_per_s": 7.77, "transverse_sound_speed_km_per_s": 4.15, "mean_sound_speed_km_per_s": 4.64, "debye_temperature_K": 620, "minimum_lattice_thermal_conductivity_W_per_m_K": 1.8}, "ground_state": {"method": "r²SCAN", "program": "dft", "energy_above_hull_meV_per_atom": 0, "magnetic_order": "none"}, "run_times": {"this_property": ["r²SCAN relaxation in a fixed cell for the elastic constants, 6 runs (8 atoms, 224 k-points): from 9 s (4 steps) to 15 s (5 steps) on 16 vCPUs (AMD EPYC), summing to 64 s.", "r²SCAN relaxation in a fixed cell for the elastic constants (8 atoms, 224 k-points, 1 step): 11 s on 4 vCPUs (AMD EPYC).", "Together these used 18 vCPU-minutes."]}}